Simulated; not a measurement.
{"formula": "AgGeSbO5", "space_group": "C2/c", "property": "quasiparticle band gap", "method": {"name": "G₀W₀ from r²SCAN with the DFT code's correction for the incomplete basis, without phonons or spin–orbit coupling, but for the values that name the coupling", "program": "The DFT code, with the basis correction from", "known_error": "In our tests on 29 compounds of Ag, G₀W₀ from r²SCAN with the basis correction and the self-energy's diagonal alone missed 16 measured band gaps by 0.2 eV on average (by 7% in the median) and by 0.4 at worst, and was too wide in 4 and too narrow in 12. It lay from 0.27 eV below to 0.70 eV above the 13 measured optical gaps, which excitons can lower, and differed from them by 9% in the median. Spin–orbit coupling was included in those tests."}, "notes": ["For the gap with spin–orbit coupling, each band edge is moved as the coupling moves it in r²SCAN.", "Excitons absorb light below this gap: by some tens of meV in a covalent semiconductor, by up to several tenths of an eV in an oxide, and by 1 to 4 eV where molecular ions or separate groups, such as NO₂⁻ or VO₄³⁻, hold them.", "Coordinates of k are in the reciprocal axes of the conventional cell."], "structure": {"cell": {"a": 6.84, "b": 8.999, "c": 7.301, "beta": 115.1}, "sites": [["Ag", "4e", 0, 0.3361, 0.25], ["Ge", "4e", 0, 0.6876, 0.25], ["Sb", "4a", 0, 0, 0], ["O", "4e", 0, 0.0754, 0.25], ["O", "8f", 0.1061, 0.2003, 0.6164], ["O", "8f", 0.1964, 0.4319, 0.9195]], "relaxed_in": "r²SCAN", "starting_structure": "a calculated one from the Alexandria database"}, "values": {"band_gap_eV": 3.1, "gap_type": "indirect", "valence_top_at": "zone-boundary point k = (0, 1, 0)", "conduction_bottom_at": "Γ", "least_direct_gap_eV": 3.18, "least_direct_gap_at": "Γ", "numerical_error_eV": 0.25, "quasiparticle_weight_at_valence_top": 0.78, "quasiparticle_weight_at_conduction_bottom": 0.83, "gap_between_the_same_states_in_r²SCAN_eV": 0.89, "gap_between_the_same_states_with_bare_exchange_eV": 10.5, "band_gap_with_spin_orbit_eV": 3.05, "least_direct_gap_with_spin_orbit_eV": 3.12}, "ground_state": {"method": "r²SCAN", "program": "dft", "energy_above_hull_meV_per_atom": 17, "band_gap_eV": 0.89, "band_gap_with_spin_orbit_eV": 0.84, "magnetic_order": "none"}, "notes_on_the_results": {"notes": ["On 64 k-points, with the screening and the empty bands cut off at 100 eV, G₀W₀'s gap is an unconverged 2.58 eV between the final edge states. Extrapolating the mesh, from 27 and 64 points, changes that by 0.00 eV. The DFT code's own correction for the incomplete basis, taken from two further runs on that finer mesh, one without it and one with it and with the program's own choice of bands and screening cutoff, changes it by +0.53 eV. The numerical error is about ±0.25 eV, mostly from the basis. The basis's share of that error isn't measured for this crystal, but is taken as 40% of the correction, and at least 0.25 eV.", "G₀W₀ more than doubles r²SCAN's gap, so it depends more than usual on that start. In our tests on 14 such crystals (with an extrapolated basis), a start from HSE06 gave 0.1 to 1.3 eV more, with a median of 0.45.", "The compact d levels of Ag converge very slowly with the basis in GW, so where they form a band edge, the gap rests on the DFT code's correction for that basis, and may be off by a few tenths of an eV.", "As is usual, this G₀W₀ takes only the self-energy's diagonal, and linearises the quasiparticle equation. The weights Z are from the runs without the basis correction.", "The DFT code gives the quasiparticle levels and their correction for the basis, and our own scripts extrapolate them in k-points and interpolate them onto a denser mesh of k-points."]}, "run_times": {"this_property": ["G₀W₀@r²SCAN quasiparticle energies with their ground state (16 atoms, 3×3×3 k-mesh, 540 bands, 100 eV screening cutoff): 16 s on 16 vCPUs (Intel Xeon).", "G₀W₀@r²SCAN quasiparticle energies with their ground state (16 atoms, 64 k-points, 540 bands, 100 eV screening cutoff): 31 s on 60 vCPUs (Intel Xeon).", "r²SCAN single point with band energies (16 atoms, 120 k-points, bands at 21 k-points): 25 s on 4 vCPUs (Intel Xeon).", "G₀W₀@r²SCAN quasiparticle energies without the basis correction, with their ground state (16 atoms, 64 k-points, 540 bands, 100 eV screening cutoff): 4.0 min on 4 vCPUs (Intel Xeon).", "G₀W₀@r²SCAN quasiparticle energies with the basis correction, with their ground state (16 atoms, 64 k-points, 360 bands, 100 eV screening cutoff): 4.4 min on 4 vCPUs (Intel Xeon).", "r²SCAN+SOC single point with band energies (16 atoms, 84 k-points, with a search for the band edges over many further k-points): 30 s on 16 vCPUs (Intel Xeon).", "Together these used 79 vCPU-minutes."]}}